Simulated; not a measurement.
{"material": "amorphous B₂Si₂O₇ on monolayer MoS₂", "family": "amorphous insulators on monolayer channels", "design": {"channel": "MoS2", "host": "B", "guest": "Si", "share": 0.5, "nitrogen": 0}, "what": "one periodic stack of amorphous B₂Si₂O₇ and monolayer MoS₂, with two interfaces", "formula": "Mo12B24H8O88S24Si24", "method": "A stack is periodic, with one perfect trigonal prismatic sheet of 12 formula units between the two faces of a film of the insulator. The film was melted and quenched alone by the learned potential PET-MAD, with every mass set to 25 u, and four hydrogens on each face, which extra anions balance (two H₂O in an oxide). Restraints kept it within 21 Å, the anions apart, and each hydrogen on an anion near its face. That potential, with D3's dispersion, laid the sheet on the film and set the stack's height. Then r²SCAN+rVV10 relaxed its atoms for up to about eight steps at Γ, and r²SCAN at one other k-point lined up the sheet and the film's middle by the potentials at their atoms. The insulator's edges are medians over 6 cells of the glass alone, which PET-MAD quenched and r²SCAN relaxed. They are from PBE0 with 1/ε∞ of exact exchange, in one snapshot of PET-MAD's zero-point and 300 K vibrations. The sheet is cut from the 2H crystal, as r²SCAN+rVV10 relaxes that. Its edges are the free sheet's in HSE06, each moved as spin–orbit coupling moves r²SCAN's. The code is our DFT code, but for the crystal, the spin–orbit shifts and the glass's ε∞, which are VASP's.", "check_against_measurements": {"summary": "This method failed its check, against 20 barriers for holes by photoemission on MoS₂ and WS₂ of one or more layers. A change of insulator was 1.31 eV off (root mean square), where 0.5 was allowed and predicting no change gives 1.28. The values were 1.0 eV off, and the worst, one each of TiO₂ and ZnO, 2.5 eV. Three changes of channel on silica were 0.95 eV off, against 0.57. Six conduction edges by internal photoemission were from 0.4 eV too low to 1.4 eV too high. These figures are from before hydrogen was tethered to the anions in the melt. The channel's gap, which the barrier for electrons subtracts, is unchecked, as are the density, the permittivity and the bonds.", "properties": {}}, "caveats": ["The barriers rest on the dipoles of the film's faces, which the potential and the assumed amount of hydrogen set, and the standard errors leave that out. The potential feels no long-range field, and nothing keeps a film unpolarised. So a stack's barriers are for the film's middle, between faces whose own can differ by 2 eV. An insulator that is grown on a sheet may meet it quite differently, and its screening of the sheet's gap isn't included.", "A stack has a gap if r²SCAN gives it over 0.3 eV at its one k-point. The others are averaged in, and the mean is unsound if they are the majority.", "By our own rule, a cell is partly crystallised if its cations' strongest Bragg peak is over half a perfect crystal's. Glassy ones have 0.15 to 0.4 of it, and some lie between.", "The hybrid's gaps of these glasses can miss those of real films by about 2 eV either way. Silica's is 9.9 eV against a measured 8.9 (Afanas'ev and Stesmans, 2000).", "The quick quench leaves defects in some films, such as molecules of water, or silicon with under four anions."], "against_photoemission": "This very pair wasn't compared. In the check's SiO₂ on monolayer MoS₂, the insulator's conduction edge over the channel's valence edge is 1.41 eV above one group's measured value. In the check's SiO₂ on multilayer MoS₂, the insulator's conduction edge over the channel's valence edge is 0.97 eV above one group's measured value. This design may miss by another amount.", "this_stack": {"electron_barrier_ev": 2.803, "hole_barrier_ev": 5.534, "r2scan_gap_at_one_k_point_ev": 2.108}, "mean_of_all_stacks": {"electron_barrier_ev": 3.358, "hole_barrier_ev": 4.98, "percent_with_a_gap": 100.0}, "partly_crystallised": false, "strongest_bragg_peak_of_the_cations": 0.185, "closest_pair_across_without_hydrogen": {"atoms": "S–O", "angstrom": 2.92}, "hydrogens_on_no_anion": 0, "oxygens_with_two_or_more_hydrogens": 1, "silicons_with_under_four_anions": 0, "quench_ps": 13.8, "structure_from_learned_potential": {"lattice_angstrom": [[11.0, 0.0, 0.0], [-5.5, 9.526, 0.0], [0.0, 0.0, 28.614]], "sites_fractional": [["Mo", 0.1528, 0.6636, 0.0591], ["S", 0.8207, 0.3312, 0.0046], ["S", 0.8185, 0.3299, 0.1126], ["Mo", 0.3191, 0.9958, 0.0591], ["S", 0.9863, 0.664, 0.0049], ["S", 0.9861, 0.6632, 0.1136], ["Mo", 0.1538, 0.1637, 0.0591], ["S", 0.8203, 0.8295, 0.0047], ["S", 0.8191, 0.8305, 0.1135], ["Mo", 0.321, 0.498, 0.0593], ["S", 0.988, 0.1644, 0.0047], ["S", 0.9868, 0.1638, 0.1133], ["Mo", 0.4857, 0.829, 0.0583], ["S", 0.1534, 0.497, 0.005], ["S", 0.1538, 0.4976, 0.1137], ["Mo", 0.487, 0.3307, 0.0592], ["S", 0.152, 0.9956, 0.0051], ["S", 0.153, 0.9967, 0.1135], ["Mo", 0.6533, 0.6635, 0.059], ["S", 0.3207, 0.3316, 0.0051], ["S", 0.3204, 0.331, 0.1137], ["Mo", 0.8209, 0.9967, 0.0588], ["S", 0.4871, 0.6628, 0.0043], ["S", 0.4879, 0.6657, 0.1131], ["Mo", 0.6531, 0.1636, 0.0585], ["S", 0.3185, 0.8297, 0.0044], ["S", 0.3207, 0.8302, 0.1133], ["Mo", 0.8198, 0.4975, 0.0589], ["S", 0.4859, 0.1633, 0.0048], ["S", 0.4868, 0.1628, 0.1133], ["Mo", 0.9857, 0.8294, 0.0594], ["S", 0.6533, 0.4969, 0.0048], ["S", 0.6537, 0.4975, 0.1135], ["Mo", 0.987, 0.3305, 0.0592], ["S", 0.6548, 0.9976, 0.0047], ["S", 0.652, 0.9957, 0.1119], ["O", 0.2988, 0.5512, 0.6073], ["O", 0.7139, 0.7877, 0.7076], ["O", 0.3488, 0.1798, 0.2928], ["O", 0.3286, 0.4223, 0.6809], ["O", 0.7884, 0.1109, 0.1994], ["O", 0.4005, 0.073, 0.7864], ["O", 0.5535, 0.9122, 0.9012], ["O", 0.8572, 0.6146, 0.4083], ["B", 0.4484, 0.1517, 0.8267], ["O", 0.4801, 0.3716, 0.739], ["B", 0.6837, 0.0944, 0.7074], ["Si", 0.5425, 0.5738, 0.443], ["Si", 0.556, 0.324, 0.4163], ["Si", 0.0098, 0.759, 0.413], ["O", 0.4861, 0.1112, 0.5203], ["O", 0.2933, 0.169, 0.9142], ["O", 0.5283, 0.9014, 0.2067], ["Si", 0.5427, 0.9871, 0.8542], ["O", 0.0133, 0.1647, 0.3714], ["Si", 0.6965, 0.6837, 0.6648], ["O", 0.7031, 0.0953, 0.4937], ["O", 0.6832, 0.6865, 0.4668], ["Si", 0.915, 0.9451, 0.6177], ["O", 0.0219, 0.0239, 0.66], ["O", 0.0091, 0.8713, 0.4494], ["B", 0.9663, 0.479, 0.2314], ["Si", 0.3524, 0.9074, 0.7795], ["Si", 0.1175, 0.0191, 0.7018], ["B", 0.0081, 0.1205, 0.416], ["O", 0.9512, 0.4627, 0.4239], ["O", 0.1693, 0.5009, 0.3094], ["Si", 0.6958, 0.0527, 0.6103], ["B", 0.1241, 0.0058, 0.4545], ["O", 0.6664, 0.6126, 0.7765], ["O", 0.7439, 0.0376, 0.7342], ["B", 0.4379, 0.7621, 0.7264], ["O", 0.4087, 0.9222, 0.4541], ["O", 0.2377, 0.021, 0.4791], ["O", 0.6273, 0.8891, 0.4349], ["O", 0.6137, 0.9722, 0.2928], ["O", 0.0554, 0.0238, 0.7529], ["B", 0.1236, 0.8274, 0.3262], ["B", 0.1752, 0.549, 0.6133], ["O", 0.049, 0.6381, 0.718], ["O", 0.9538, 0.6054, 0.6296], ["O", 0.1847, 0.8161, 0.7718], ["O", 0.2745, 0.5826, 0.8989], ["O", 0.9943, 0.9386, 0.5706], ["O", 0.7588, 0.8786, 0.7961], ["O", 0.4034, 0.5716, 0.4609], ["Si", 0.479, 0.3287, 0.3021], ["B", 0.7278, 0.37, 0.2536], ["O", 0.4611, 0.1646, 0.4289], ["O", 0.3741, 0.7145, 0.4042], ["B", 0.7541, 0.3353, 0.7253], ["O", 0.4311, 0.5867, 0.2194], ["O", 0.9618, 0.2749, 0.3112], ["O", 0.5501, 0.6247, 0.637], ["O", 0.5015, 0.6211, 0.8833], ["O", 0.0997, 0.59, 0.2355], ["O", 0.3037, 0.3931, 0.8748], ["O", 0.7154, 0.3655, 0.4086], ["O", 0.5009, 0.723, 0.7601], ["Si", 0.9865, 0.5326, 0.6739], ["O", 0.8559, 0.4892, 0.2505], ["B", 0.9129, 0.1753, 0.3452], ["O", 0.132, 0.6086, 0.5803], ["O", 0.459, 0.4687, 0.3083], ["O", 0.5412, 0.5888, 0.3848], ["O", 0.0601, 0.8462, 0.3646], ["O", 0.4205, 0.8765, 0.7338], ["B", 0.1173, 0.7765, 0.7292], ["O", 0.9414, 0.3556, 0.2115], ["O", 0.123, 0.1161, 0.4339], ["Si", 0.6138, 0.0902, 0.5393], ["O", 0.2131, 0.2963, 0.7603], ["O", 0.1927, 0.9382, 0.2967], ["O", 0.856, 0.3865, 0.6917], ["O", 0.1176, 0.707, 0.43], ["O", 0.825, 0.0229, 0.6101], ["O", 0.1526, 0.1453, 0.8373], ["O", 0.7746, 0.8996, 0.5086], ["B", 0.5005, 0.487, 0.3538], ["O", 0.7729, 0.0929, 0.3551], ["Si", 0.6609, 0.7512, 0.7615], ["Si", 0.0935, 0.1566, 0.787], ["O", 0.1563, 0.3108, 0.2654], ["O", 0.9479, 0.1567, 0.7963], ["B", 0.6396, 0.0139, 0.3375], ["O", 0.645, 0.0522, 0.6626], ["B", 0.3215, 0.0421, 0.2838], ["B", 0.9554, 0.8062, 0.5543], ["Si", 0.3907, 0.5691, 0.6536], ["B", 0.3196, 0.6085, 0.4364], ["O", 0.1029, 0.4954, 0.6543], ["Si", 0.1884, 0.6419, 0.2843], ["Si", 0.3241, 0.3135, 0.7193], ["O", 0.4217, 0.026, 0.2635], ["O", 0.112, 0.7, 0.3198], ["O", 0.5048, 0.3562, 0.3633], ["Si", 0.7864, 0.037, 0.7885], ["Si", 0.4851, 0.8784, 0.4145], ["O", 0.1799, 0.5315, 0.4443], ["B", 0.0382, 0.6529, 0.5906], ["O", 0.6879, 0.0604, 0.8248], ["Si", 0.7514, 0.9938, 0.4698], ["O", 0.5262, 0.9731, 0.3679], ["O", 0.2701, 0.1592, 0.6968], ["Si", 0.6437, 0.4882, 0.7412], ["O", 0.8374, 0.7277, 0.528], ["O", 0.8971, 0.0893, 0.4439], ["O", 0.6628, 0.1958, 0.7273], ["O", 0.8191, 0.778, 0.6289], ["O", 0.1197, 0.8731, 0.6984], ["O", 0.4096, 0.8655, 0.8256], ["B", 0.361, 0.5327, 0.8855], ["B", 0.7653, 0.773, 0.502], ["O", 0.4276, 0.262, 0.8341], ["B", 0.0985, 0.3618, 0.2956], ["B", 0.8102, 0.2339, 0.2149], ["Si", 0.2971, 0.2466, 0.8654], ["B", 0.0847, 0.5699, 0.4324], ["O", 0.7231, 0.1945, 0.58], ["Si", 0.4775, 0.9114, 0.2567], ["O", 0.3891, 0.6906, 0.6859], ["Si", 0.3961, 0.054, 0.4721], ["O", 0.7011, 0.2466, 0.235], ["O", 0.3485, 0.7616, 0.2773], ["O", 0.6249, 0.3788, 0.2782], ["B", 0.843, 0.4839, 0.4136], ["O", 0.7364, 0.4192, 0.7566], ["O", 0.7005, 0.5521, 0.6887], ["O", 0.5694, 0.951, 0.573], ["O", 0.528, 0.4211, 0.4509], ["O", 0.5075, 0.1139, 0.8626], ["O", 0.0389, 0.7497, 0.5616], ["H", 0.2393, 0.3854, 0.2506], ["H", 0.6881, 0.029, 0.2032], ["H", 0.4544, 0.6801, 0.2086], ["H", 0.4654, 0.6036, 0.2511], ["H", 0.3667, 0.146, 0.9174], ["H", 0.1775, 0.5103, 0.8992], ["H", 0.5258, 0.7162, 0.8912], ["H", 0.6168, 0.9666, 0.9261]]}, "structure_after_r2scan": {"lattice_angstrom": [[11.0, 0.0, 0.0], [-5.5, 9.526, 0.0], [0.0, 0.0, 28.614]], "sites_fractional": [["Mo", 0.1477, 0.7126, 0.0574], ["S", 0.8146, 0.3799, 0.0026], ["S", 0.8149, 0.3784, 0.1119], ["Mo", 0.314, 0.045, 0.0574], ["S", 0.9807, 0.7124, 0.0031], ["S", 0.981, 0.712, 0.1123], ["Mo", 0.1485, 0.2123, 0.0564], ["S", 0.8143, 0.8781, 0.0029], ["S", 0.8141, 0.8801, 0.1123], ["Mo", 0.3146, 0.5461, 0.057], ["S", 0.9816, 0.2124, 0.0019], ["S", 0.9834, 0.2127, 0.1106], ["Mo", 0.4806, 0.8786, 0.0575], ["S", 0.1474, 0.5463, 0.0027], ["S", 0.1475, 0.5451, 0.1116], ["Mo", 0.4812, 0.3796, 0.0571], ["S", 0.1461, 0.0427, 0.003], ["S", 0.1479, 0.0465, 0.1119], ["Mo", 0.6476, 0.7126, 0.0577], ["S", 0.3153, 0.3807, 0.0022], ["S", 0.3138, 0.3786, 0.1113], ["Mo", 0.8154, 0.0459, 0.057], ["S", 0.4818, 0.7127, 0.0028], ["S", 0.4802, 0.7122, 0.1122], ["Mo", 0.6481, 0.2131, 0.057], ["S", 0.3142, 0.8787, 0.0027], ["S", 0.3146, 0.8789, 0.1123], ["Mo", 0.8144, 0.5457, 0.0575], ["S", 0.4808, 0.2121, 0.0028], ["S", 0.4812, 0.2128, 0.1118], ["Mo", 0.9804, 0.8785, 0.0578], ["S", 0.6483, 0.5467, 0.0029], ["S", 0.6472, 0.5453, 0.1121], ["Mo", 0.9812, 0.3787, 0.0568], ["S", 0.648, 0.0459, 0.0032], ["S", 0.6482, 0.0466, 0.1112], ["O", 0.2658, 0.5238, 0.61], ["O", 0.6734, 0.7533, 0.7115], ["O", 0.4318, 0.1964, 0.2855], ["O", 0.2858, 0.3773, 0.6784], ["O", 0.8352, 0.1048, 0.1989], ["O", 0.3606, 0.0347, 0.7876], ["O", 0.5409, 0.9083, 0.9046], ["O", 0.8639, 0.5912, 0.4014], ["B", 0.4142, 0.1228, 0.8259], ["O", 0.4469, 0.3495, 0.7382], ["B", 0.6411, 0.0549, 0.7083], ["Si", 0.5734, 0.5906, 0.4364], ["Si", 0.5732, 0.3268, 0.4196], ["Si", 0.0151, 0.7395, 0.4], ["O", 0.4722, 0.0903, 0.5219], ["O", 0.2885, 0.1908, 0.9145], ["O", 0.5867, 0.9127, 0.2061], ["Si", 0.5178, 0.9695, 0.8567], ["O", 0.0289, 0.1596, 0.3758], ["Si", 0.6624, 0.6539, 0.6682], ["O", 0.7029, 0.0978, 0.4982], ["O", 0.7113, 0.7096, 0.4596], ["Si", 0.886, 0.9211, 0.6257], ["O", 0.9824, 0.9855, 0.6711], ["O", 0.0143, 0.8517, 0.4362], ["B", 0.0287, 0.4724, 0.2301], ["Si", 0.3201, 0.8708, 0.784], ["Si", 0.0877, 0.9829, 0.7099], ["B", 0.0143, 0.124, 0.4215], ["O", 0.9701, 0.4482, 0.4139], ["O", 0.2094, 0.517, 0.3145], ["Si", 0.6665, 0.023, 0.614], ["B", 0.1193, 0.9814, 0.4512], ["O", 0.6375, 0.5805, 0.7799], ["O", 0.7114, 0.0089, 0.7349], ["B", 0.4008, 0.7208, 0.7314], ["O", 0.4204, 0.9276, 0.4485], ["O", 0.2293, 0.9902, 0.4765], ["O", 0.649, 0.9124, 0.4324], ["O", 0.6515, 0.9767, 0.2948], ["O", 0.0363, 0.9927, 0.7622], ["B", 0.1634, 0.8422, 0.3193], ["B", 0.142, 0.5205, 0.6168], ["O", 0.0114, 0.5984, 0.7229], ["O", 0.9192, 0.5741, 0.6347], ["O", 0.1524, 0.7713, 0.7775], ["O", 0.2804, 0.5773, 0.9027], ["O", 0.9741, 0.9269, 0.5795], ["O", 0.7251, 0.8497, 0.7981], ["O", 0.4318, 0.5893, 0.4502], ["Si", 0.5557, 0.3385, 0.303], ["B", 0.8024, 0.3678, 0.2626], ["O", 0.4578, 0.1737, 0.4339], ["O", 0.4056, 0.7353, 0.3943], ["B", 0.7124, 0.2961, 0.7262], ["O", 0.4135, 0.5114, 0.2223], ["O", 0.005, 0.2938, 0.3171], ["O", 0.5145, 0.5891, 0.641], ["O", 0.5034, 0.6357, 0.8734], ["O", 0.1644, 0.5809, 0.2315], ["O", 0.3131, 0.4062, 0.8625], ["O", 0.7275, 0.3466, 0.4177], ["O", 0.4631, 0.6819, 0.7653], ["Si", 0.9502, 0.4966, 0.678], ["O", 0.9278, 0.4865, 0.2551], ["B", 0.9425, 0.1892, 0.3486], ["O", 0.1003, 0.5846, 0.585], ["O", 0.5446, 0.4835, 0.3017], ["O", 0.5817, 0.6, 0.3784], ["O", 0.0543, 0.8129, 0.3496], ["O", 0.3864, 0.8371, 0.7381], ["B", 0.0834, 0.7362, 0.7354], ["O", 0.9943, 0.3485, 0.2091], ["O", 0.1114, 0.0976, 0.4426], ["Si", 0.601, 0.0736, 0.5421], ["O", 0.178, 0.2663, 0.7597], ["O", 0.2479, 0.9808, 0.308], ["O", 0.8189, 0.3486, 0.6941], ["O", 0.1308, 0.6951, 0.4149], ["O", 0.803, 0.0058, 0.6174], ["O", 0.1289, 0.145, 0.8422], ["O", 0.7915, 0.9131, 0.506], ["B", 0.5558, 0.4985, 0.3486], ["O", 0.8007, 0.1201, 0.3557], ["Si", 0.6249, 0.7161, 0.7662], ["Si", 0.0654, 0.1331, 0.7909], ["O", 0.2087, 0.3172, 0.2806], ["O", 0.9158, 0.1265, 0.7963], ["B", 0.6712, 0.0343, 0.3371], ["O", 0.5964, 0.0022, 0.6644], ["B", 0.3723, 0.0491, 0.2842], ["B", 0.9456, 0.8016, 0.5598], ["Si", 0.3539, 0.5317, 0.6563], ["B", 0.3484, 0.6209, 0.4231], ["O", 0.0681, 0.4626, 0.6573], ["Si", 0.2469, 0.6494, 0.2804], ["Si", 0.2887, 0.2793, 0.7196], ["O", 0.4369, 0.9927, 0.2614], ["O", 0.1815, 0.737, 0.3043], ["O", 0.542, 0.3618, 0.364], ["Si", 0.7539, 0.008, 0.7893], ["Si", 0.5079, 0.8974, 0.4094], ["O", 0.2081, 0.5302, 0.4257], ["B", 0.0089, 0.63, 0.5972], ["O", 0.6572, 0.0372, 0.8241], ["Si", 0.764, 0.0124, 0.4707], ["O", 0.5541, 0.0028, 0.3654], ["O", 0.239, 0.1218, 0.7007], ["Si", 0.6115, 0.4579, 0.7433], ["O", 0.8493, 0.7374, 0.5247], ["O", 0.9104, 0.123, 0.4476], ["O", 0.6177, 0.1571, 0.7258], ["O", 0.782, 0.7526, 0.6317], ["O", 0.0876, 0.8361, 0.7056], ["O", 0.3841, 0.8399, 0.8305], ["B", 0.3657, 0.5397, 0.8799], ["B", 0.7841, 0.7882, 0.4975], ["O", 0.3966, 0.236, 0.829], ["B", 0.1453, 0.3753, 0.3041], ["B", 0.863, 0.2278, 0.2155], ["Si", 0.2854, 0.2495, 0.8631], ["B", 0.1047, 0.5601, 0.4172], ["O", 0.6944, 0.1695, 0.5869], ["Si", 0.5246, 0.9073, 0.2552], ["O", 0.3506, 0.6471, 0.6912], ["Si", 0.3936, 0.0453, 0.4715], ["O", 0.7633, 0.2444, 0.2415], ["O", 0.413, 0.7463, 0.2736], ["O", 0.7127, 0.3765, 0.295], ["B", 0.8556, 0.4641, 0.4106], ["O", 0.695, 0.379, 0.758], ["O", 0.6753, 0.5266, 0.6917], ["O", 0.5573, 0.9272, 0.5715], ["O", 0.5575, 0.4401, 0.4496], ["O", 0.4801, 0.0951, 0.8617], ["O", 0.0185, 0.7381, 0.5723], ["H", 0.2903, 0.3858, 0.2624], ["H", 0.7306, 0.0228, 0.2023], ["H", 0.3747, 0.5302, 0.1949], ["H", 0.4745, 0.6039, 0.2352], ["H", 0.374, 0.1958, 0.925], ["H", 0.1847, 0.5024, 0.9051], ["H", 0.5273, 0.7224, 0.8893], ["H", 0.5906, 0.9684, 0.9309]]}, "definitions": "The barrier for holes is the channel's valence edge less the insulator's, and that for electrons is the insulator's conduction edge less the channel's. By our own rule, the glass's valence edge passes over one filled level for every 20 anions, which in oxides usually puts it 0.2 to 0.7 eV under the highest, and with nitrogen can put it further. Its conduction edge passes over up to as many empty levels that are spread over fewer than ten atoms.", "run_times": ["r²SCAN and HSE06 on the channel in our DFT code, 2 runs (3 to 12 atoms): 8 to 30 s each on 16 vCPUs (AMD EPYC, Intel Xeon).", "melt, quench and vibrations of the glass with PET-MAD, 6 runs (121 atoms): 1,122 to 1,188 s each on 4 vCPUs (Intel Xeon).", "r²SCAN relaxation of the glass in our DFT code, 6 runs (121 atoms): 136 to 361 s each on 16 vCPUs (AMD EPYC, Intel Xeon).", "levels of the glass in our DFT code, once with HSE06 and twice with dielectric-dependent PBE0, 6 runs (121 atoms): 180 to 384 s each on 16 vCPUs (AMD EPYC, Intel Xeon).", "melt and quench of the film with PET-MAD, 16 runs (144 atoms): 897 to 1,609 s each on 4 vCPUs (AMD EPYC, Intel Xeon).", "relaxation of the sheet on the film with PET-MAD and D3, 16 runs (180 atoms): 294 to 1,223 s each on 4 vCPUs (AMD EPYC, Intel Xeon).", "r²SCAN+rVV10 relaxation of the stack in our DFT code, 16 runs (180 atoms): 64 to 187 s each on 16 vCPUs (AMD EPYC, Intel Xeon)."]}